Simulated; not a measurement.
{"material": "amorphous Ga₀.₉Mg₀.₁O₁.₄₅ on Ge", "family": "amorphous insulators on silicon, germanium and other cubic channels", "design": {"channel": "Ge", "host": "Ga", "guest": "Mg", "share": 0.1, "nitrogen": 0}, "what": "one periodic stack of amorphous Ga₀.₉Mg₀.₁O₁.₄₅ and Ge(001), with two interfaces", "formula": "Ga56Mg6Ge88O106", "method": "A stack is periodic, with two abrupt interfaces on Ge(001), and has no native oxide, interlayer, hydrogen or fixed charge. The insulator has just enough extra anions to take the electrons of the faces' cut bonds. The insulator was melted and quenched between the faces by the learned potential PET-MAD, with every mass set to 25 u, under restraints that keep the channel whole, its back bonds free of anions, the anions apart and the film unpolarised. Then r²SCAN relaxed it for up to about eight steps at one k-point, with the channel's inner planes held, and lined up the two sides by the potentials at their atoms. The insulator's edges are medians over 6 cells of the glass alone, which PET-MAD quenched and r²SCAN relaxed. They are from PBE0 with 1/ε∞ of exact exchange, in one snapshot of PET-MAD's zero-point and 300 K vibrations. The channel's edges are HSE06's at r²SCAN's lattice, with the valence edge raised as spin–orbit coupling raises r²SCAN's. The code is our DFT code, but for the channel's lattice and spin–orbit shift and the glass's ε∞, which are VASP's.", "check_against_measurements": {"summary": "This method failed its check, against internal photoemission from one group on 12 channels and photoemission from seven groups on silicon. Between channels, a change in the insulator's conduction edge over the channel's valence edge was 0.68 eV off (root mean square), where 0.5 was allowed and predicting no change gives 0.70. A change of insulator was 0.69 eV off for electrons, against 0.64, and 0.87 for holes, against 0.92. Without silica, both were about twice as far off as predicting no change. Against internal photoemission, the conduction edges of insulators other than silica lay 0.5 eV too low on silicon, on average, and 0.5 eV too high on germanium. Barriers for holes were 0.7 eV too high on average, and Al₂O₃'s and HfO₂'s on silicon 0.9 to 2.3 eV too high. Nine of the alloy channels weren't compared, SiGe among them. The channel's gap, which the barrier for electrons subtracts, is unchecked, as are the density, the permittivity and the bonds.", "properties": {}}, "caveats": ["The potential feels no long-range field, and it sets where the ions near the interface end up, and so the interface's dipole. Melting eight pairs again in r²SCAN moved their mean barriers by up to 0.7 eV, and the standard errors leave that out.", "A stack has a gap if r²SCAN gives it over 0.3 eV at its one k-point. The others are averaged in, and the mean is unsound if they are the majority.", "By our own rule, a cell is partly crystallised if its cations' strongest Bragg peak is over half a perfect crystal's. Glassy ones have 0.15 to 0.4 of it, and some lie between.", "The hybrid's gaps of these glasses can miss those of real films by about 2 eV either way. Silica's is 9.9 eV against a measured 8.9 (Afanas'ev and Stesmans, 2000)."], "this_stack": {"electron_barrier_ev": 1.119, "hole_barrier_ev": 3.09, "r2scan_gap_at_one_k_point_ev": 0.921}, "mean_of_all_stacks": {"electron_barrier_ev": 0.499, "hole_barrier_ev": 3.71, "percent_with_a_gap": 90.0}, "partly_crystallised": false, "strongest_bragg_peak_of_the_cations": 0.157, "mean_atom_of_the_channel_faces": {"bonds_to_insulator_anions": 2.062, "bonds_to_insulator_cations": 0.125, "bonds_along_the_face": 0.0, "share_with_under_four_bonds": 0.0}, "largest_force_left_ev_angstrom": 0.063, "quench_ps": 13.8, "structure_from_learned_potential": {"lattice_angstrom": [[11.361, 0.0, 0.0], [0.0, 11.361, 0.0], [0.0, 0.0, 34.316]], "sites_fractional": [["Ge", 0.0478, 0.0195, 0.4145], ["Ge", 0.2312, 0.251, 0.41], ["Ge", 0.0197, 0.5069, 0.4203], ["Ge", 0.2414, 0.7164, 0.4195], ["Ge", 0.5373, 0.04, 0.4149], ["Ge", 0.7523, 0.2426, 0.4048], ["Ge", 0.5206, 0.5088, 0.4089], ["Ge", 0.7241, 0.7268, 0.4183], ["Ge", 0.1139, 0.3788, 0.3701], ["Ge", 0.382, 0.1348, 0.3747], ["Ge", 0.1426, 0.8675, 0.3755], ["Ge", 0.3734, 0.621, 0.3726], ["Ge", 0.6286, 0.3731, 0.3671], ["Ge", 0.8885, 0.1114, 0.3723], ["Ge", 0.6298, 0.8797, 0.3753], ["Ge", 0.8759, 0.6234, 0.3788], ["Ge", 0.9962, 0.2479, 0.3304], ["Ge", 0.2581, 0.0007, 0.3331], ["Ge", 0.0013, 0.7512, 0.3349], ["Ge", 0.249, 0.4989, 0.3311], ["Ge", 0.4981, 0.2512, 0.3296], ["Ge", 0.7539, 0.996, 0.3316], ["Ge", 0.5002, 0.7536, 0.3333], ["Ge", 0.7579, 0.5045, 0.3316], ["Ge", 0.125, 0.125, 0.2897], ["Ge", 0.375, 0.375, 0.2897], ["Ge", 0.125, 0.625, 0.2897], ["Ge", 0.375, 0.875, 0.2897], ["Ge", 0.625, 0.125, 0.2897], ["Ge", 0.875, 0.375, 0.2897], ["Ge", 0.625, 0.625, 0.2897], ["Ge", 0.875, 0.875, 0.2897], ["Ge", 0.0, 0.0, 0.2483], ["Ge", 0.25, 0.25, 0.2483], ["Ge", 0.0, 0.5, 0.2483], ["Ge", 0.25, 0.75, 0.2483], ["Ge", 0.5, 0.0, 0.2483], ["Ge", 0.75, 0.25, 0.2483], ["Ge", 0.5, 0.5, 0.2483], ["Ge", 0.75, 0.75, 0.2483], ["Ge", 0.125, 0.375, 0.2069], ["Ge", 0.375, 0.125, 0.2069], ["Ge", 0.125, 0.875, 0.2069], ["Ge", 0.375, 0.625, 0.2069], ["Ge", 0.625, 0.375, 0.2069], ["Ge", 0.875, 0.125, 0.2069], ["Ge", 0.625, 0.875, 0.2069], ["Ge", 0.875, 0.625, 0.2069], ["Ge", 0.0, 0.25, 0.1655], ["Ge", 0.25, 0.0, 0.1655], ["Ge", 0.0, 0.75, 0.1655], ["Ge", 0.25, 0.5, 0.1655], ["Ge", 0.5, 0.25, 0.1655], ["Ge", 0.75, 0.0, 0.1655], ["Ge", 0.5, 0.75, 0.1655], ["Ge", 0.75, 0.5, 0.1655], ["Ge", 0.125, 0.125, 0.1241], ["Ge", 0.375, 0.375, 0.1241], ["Ge", 0.125, 0.625, 0.1241], ["Ge", 0.375, 0.875, 0.1241], ["Ge", 0.625, 0.125, 0.1241], ["Ge", 0.875, 0.375, 0.1241], ["Ge", 0.625, 0.625, 0.1241], ["Ge", 0.875, 0.875, 0.1241], ["Ge", 0.0031, 0.0028, 0.0803], ["Ge", 0.2574, 0.2401, 0.0833], ["Ge", 0.9995, 0.5021, 0.0829], ["Ge", 0.2525, 0.7473, 0.0807], ["Ge", 0.5063, 0.9965, 0.0821], ["Ge", 0.7516, 0.2519, 0.0785], ["Ge", 0.5093, 0.495, 0.0829], ["Ge", 0.7478, 0.7498, 0.0803], ["Ge", 0.1294, 0.3714, 0.0474], ["Ge", 0.3864, 0.1175, 0.0398], ["Ge", 0.1349, 0.8813, 0.0384], ["Ge", 0.3901, 0.62, 0.0428], ["Ge", 0.6263, 0.3802, 0.0357], ["Ge", 0.8848, 0.1324, 0.0361], ["Ge", 0.6277, 0.8804, 0.0371], ["Ge", 0.8776, 0.6253, 0.0395], ["Ge", 0.0395, 0.2475, 0.9976], ["Ge", 0.2737, 0.9914, 0.9924], ["Ge", 0.987, 0.7719, 0.0005], ["Ge", 0.2711, 0.4753, 0.0076], ["Ge", 0.4867, 0.2605, 0.9956], ["Ge", 0.7753, 0.9905, 0.9959], ["Ge", 0.4829, 0.7637, 0.9982], ["Ge", 0.7727, 0.491, 0.9942], ["Ga", 0.974, 0.024, 0.5014], ["O", 0.201, 0.0598, 0.8697], ["Ga", 0.3357, 0.4668, 0.6334], ["O", 0.0459, 0.1524, 0.516], ["Ga", 0.5768, 0.9506, 0.5572], ["O", 0.1385, 0.1401, 0.4307], ["O", 0.9084, 0.8444, 0.6158], ["Ga", 0.6885, 0.6536, 0.6837], ["Mg", 0.587, 0.1116, 0.9086], ["O", 0.8106, 0.0146, 0.4901], ["O", 0.0174, 0.9449, 0.4575], ["O", 0.3023, 0.036, 0.9424], ["Ga", 0.0657, 0.0813, 0.6077], ["Ga", 0.7845, 0.9734, 0.9013], ["O", 0.5302, 0.202, 0.9529], ["O", 0.4342, 0.6936, 0.7839], ["O", 0.7934, 0.2146, 0.6638], ["Ga", 0.482, 0.1488, 0.6855], ["Ga", 0.0286, 0.0611, 0.7042], ["Ga", 0.5898, 0.5143, 0.4938], ["Ga", 0.7018, 0.6546, 0.8334], ["O", 0.1658, 0.1415, 0.9896], ["O", 0.6812, 0.803, 0.6532], ["Ga", 0.6023, 0.3928, 0.6432], ["Ga", 0.2249, 0.203, 0.6851], ["Ga", 0.1696, 0.4263, 0.4882], ["O", 0.7776, 0.2603, 0.5089], ["O", 0.4558, 0.886, 0.5251], ["Ga", 0.4939, 0.1516, 0.8172], ["O", 0.2798, 0.7643, 0.5472], ["O", 0.4496, 0.1479, 0.868], ["Ga", 0.243, 0.2328, 0.9514], ["Ga", 0.0395, 0.0757, 0.8579], ["O", 0.0467, 0.6675, 0.5704], ["Ga", 0.2919, 0.1898, 0.859], ["O", 0.517, 0.3089, 0.6815], ["Mg", 0.5779, 0.4069, 0.854], ["O", 0.8895, 0.8862, 0.9871], ["Ga", 0.1918, 0.6266, 0.5578], ["Ga", 0.7898, 0.1131, 0.7033], ["O", 0.2438, 0.5441, 0.5144], ["Ga", 0.5545, 0.8911, 0.8481], ["O", 0.8884, 0.9758, 0.6885], ["O", 0.257, 0.6659, 0.8251], ["O", 0.1353, 0.6079, 0.4346], ["O", 0.6153, 0.9393, 0.8932], ["O", 0.176, 0.8313, 0.9065], ["O", 0.4704, 0.922, 0.5993], ["Ga", 0.5757, 0.9998, 0.7508], ["O", 0.5957, 0.6949, 0.8812], ["Ga", 0.1968, 0.1646, 0.5311], ["O", 0.8626, 0.3898, 0.9688], ["Ga", 0.9823, 0.1933, 0.7814], ["Ga", 0.8682, 0.6398, 0.7495], ["Ga", 0.9411, 0.5901, 0.8484], ["O", 0.3318, 0.6779, 0.9101], ["Ga", 0.8261, 0.2359, 0.8609], ["Ga", 0.3636, 0.5445, 0.7977], ["O", 0.6317, 0.5231, 0.8149], ["O", 0.6889, 0.0169, 0.601], ["Ga", 0.7655, 0.1635, 0.6161], ["O", 0.2927, 0.0332, 0.5262], ["Mg", 0.0756, 0.3738, 0.8626], ["O", 0.8457, 0.2432, 0.8064], ["Ga", 0.715, 0.253, 0.7757], ["O", 0.192, 0.5009, 0.8889], ["O", 0.4863, 0.4702, 0.9072], ["Ga", 0.3403, 0.4335, 0.8863], ["O", 0.6118, 0.6204, 0.4316], ["O", 0.8274, 0.8146, 0.9135], ["Ga", 0.3144, 0.915, 0.565], ["Ga", 0.4051, 0.4089, 0.7119], ["O", 0.1784, 0.173, 0.5848], ["O", 0.3463, 0.8334, 0.9822], ["O", 0.5006, 0.954, 0.4542], ["Ga", 0.3918, 0.7429, 0.5061], ["O", 0.6674, 0.2889, 0.6015], ["O", 0.7414, 0.5616, 0.9471], ["O", 0.2873, 0.5483, 0.5915], ["O", 0.4657, 0.4636, 0.7573], ["O", 0.6387, 0.7932, 0.8134], ["O", 0.0142, 0.4761, 0.8211], ["O", 0.1998, 0.5619, 0.9728], ["O", 0.798, 0.6055, 0.8741], ["Ga", 0.0347, 0.8192, 0.5798], ["Ga", 0.5857, 0.931, 0.6396], ["O", 0.4275, 0.1816, 0.5759], ["Ga", 0.8214, 0.4448, 0.9153], ["Mg", 0.4006, 0.5039, 0.5514], ["O", 0.8401, 0.7097, 0.699], ["O", 0.2565, 0.3259, 0.6428], ["Ga", 0.5351, 0.2948, 0.57], ["O", 0.6905, 0.1157, 0.7456], ["Ga", 0.3974, 0.319, 0.483], ["Mg", 0.0877, 0.4869, 0.937], ["O", 0.9381, 0.8946, 0.5381], ["O", 0.5947, 0.2723, 0.8111], ["O", 0.279, 0.8972, 0.7723], ["Ga", 0.3163, 0.2067, 0.6117], ["O", 0.479, 0.4195, 0.6041], ["O", 0.7846, 0.7589, 0.4639], ["Ga", 0.8337, 0.3851, 0.4823], ["O", 0.096, 0.3192, 0.9545], ["O", 0.8473, 0.6611, 0.8018], ["Mg", 0.2287, 0.7279, 0.9531], ["O", 0.1791, 0.0855, 0.724], ["O", 0.2559, 0.31, 0.517], ["O", 0.7119, 0.8579, 0.5492], ["O", 0.3875, 0.5274, 0.6778], ["O", 0.0398, 0.7283, 0.9539], ["Ga", 0.2991, 0.0451, 0.7589], ["O", 0.544, 0.003, 0.8043], ["O", 0.5531, 0.7027, 0.9572], ["O", 0.0417, 0.0668, 0.8054], ["O", 0.7394, 0.041, 0.95], ["O", 0.7458, 0.5109, 0.4955], ["Ga", 0.7009, 0.1344, 0.4915], ["O", 0.7345, 0.3569, 0.8817], ["O", 0.3447, 0.3446, 0.9828], ["O", 0.4902, 0.6198, 0.5183], ["O", 0.267, 0.3632, 0.4459], ["O", 0.9676, 0.4741, 0.8973], ["O", 0.5981, 0.8583, 0.73], ["O", 0.145, 0.9356, 0.5904], ["Ga", 0.8263, 0.941, 0.5812], ["Ga", 0.0721, 0.4734, 0.7717], ["Ga", 0.2425, 0.3043, 0.78], ["O", 0.4188, 0.1721, 0.4659], ["O", 0.6046, 0.0506, 0.6734], ["O", 0.6659, 0.6272, 0.7389], ["O", 0.5027, 0.3796, 0.5243], ["Ga", 0.7944, 0.8565, 0.5033], ["Ga", 0.2028, 0.6643, 0.8749], ["O", 0.4422, 0.0752, 0.7318], ["Ga", 0.5748, 0.7453, 0.7652], ["O", 0.04, 0.7028, 0.8688], ["O", 0.9843, 0.2244, 0.8722], ["Ga", 0.8426, 0.8374, 0.6661], ["O", 0.9266, 0.1496, 0.7323], ["O", 0.3381, 0.1649, 0.795], ["O", 0.2026, 0.2978, 0.8333], ["O", 0.0874, 0.1287, 0.6587], ["O", 0.0111, 0.4395, 0.4703], ["O", 0.724, 0.3771, 0.7435], ["Ga", 0.0004, 0.8178, 0.906], ["O", 0.3878, 0.8787, 0.8553], ["O", 0.675, 0.5268, 0.6543], ["O", 0.9967, 0.5613, 0.7368], ["O", 0.9566, 0.9695, 0.8887], ["O", 0.2995, 0.2902, 0.7241], ["Ga", 0.7219, 0.6969, 0.9158], ["O", 0.0826, 0.3077, 0.7633], ["O", 0.3191, 0.7655, 0.4597], ["O", 0.5802, 0.0827, 0.5235], ["O", 0.2901, 0.2843, 0.9046], ["Ga", 0.4821, 0.6302, 0.9132], ["Ga", 0.2849, 0.9442, 0.895], ["Ga", 0.4344, 0.0375, 0.4957], ["O", 0.2382, 0.4714, 0.7723], ["O", 0.3453, 0.119, 0.657], ["Ga", 0.6241, 0.4807, 0.7638], ["O", 0.9049, 0.0873, 0.5935], ["O", 0.8373, 0.346, 0.4302], ["O", 0.7394, 0.1109, 0.875], ["Ga", 0.3295, 0.8016, 0.809], ["O", 0.4055, 0.4405, 0.8369], ["O", 0.6563, 0.146, 0.4363], ["O", 0.4952, 0.438, 0.4549]]}, "structure_after_r2scan": {"lattice_angstrom": [[11.361, 0.0, 0.0], [0.0, 11.361, 0.0], [0.0, 0.0, 34.316]], "sites_fractional": [["Ge", 0.0437, 0.0218, 0.4149], ["Ge", 0.2271, 0.2512, 0.4104], ["Ge", 0.0146, 0.5098, 0.4191], ["Ge", 0.2353, 0.7184, 0.4184], ["Ge", 0.5317, 0.0378, 0.414], ["Ge", 0.745, 0.2437, 0.4047], ["Ge", 0.517, 0.5082, 0.4089], ["Ge", 0.7182, 0.7269, 0.4186], ["Ge", 0.111, 0.3788, 0.3703], ["Ge", 0.3789, 0.1373, 0.3751], ["Ge", 0.1376, 0.87, 0.3756], ["Ge", 0.3697, 0.6202, 0.3731], ["Ge", 0.6245, 0.3738, 0.3667], ["Ge", 0.8851, 0.1142, 0.3734], ["Ge", 0.6267, 0.8797, 0.3752], ["Ge", 0.8703, 0.6251, 0.3791], ["Ge", 0.9948, 0.2474, 0.3301], ["Ge", 0.2566, 0.0007, 0.3329], ["Ge", 0.9994, 0.7507, 0.3343], ["Ge", 0.2472, 0.4975, 0.3307], ["Ge", 0.4961, 0.25, 0.3289], ["Ge", 0.7534, 0.9961, 0.3315], ["Ge", 0.4983, 0.7516, 0.3329], ["Ge", 0.7566, 0.5039, 0.3312], ["Ge", 0.125, 0.125, 0.2897], ["Ge", 0.375, 0.375, 0.2897], ["Ge", 0.125, 0.625, 0.2897], ["Ge", 0.375, 0.875, 0.2897], ["Ge", 0.625, 0.125, 0.2897], ["Ge", 0.875, 0.375, 0.2897], ["Ge", 0.625, 0.625, 0.2897], ["Ge", 0.875, 0.875, 0.2897], ["Ge", 0.0, 0.0, 0.2483], ["Ge", 0.25, 0.25, 0.2483], ["Ge", 0.0, 0.5, 0.2483], ["Ge", 0.25, 0.75, 0.2483], ["Ge", 0.5, 0.0, 0.2483], ["Ge", 0.75, 0.25, 0.2483], ["Ge", 0.5, 0.5, 0.2483], ["Ge", 0.75, 0.75, 0.2483], ["Ge", 0.125, 0.375, 0.2069], ["Ge", 0.375, 0.125, 0.2069], ["Ge", 0.125, 0.875, 0.2069], ["Ge", 0.375, 0.625, 0.2069], ["Ge", 0.625, 0.375, 0.2069], ["Ge", 0.875, 0.125, 0.2069], ["Ge", 0.625, 0.875, 0.2069], ["Ge", 0.875, 0.625, 0.2069], ["Ge", 0.0, 0.25, 0.1655], ["Ge", 0.25, 0.0, 0.1655], ["Ge", 0.0, 0.75, 0.1655], ["Ge", 0.25, 0.5, 0.1655], ["Ge", 0.5, 0.25, 0.1655], ["Ge", 0.75, 0.0, 0.1655], ["Ge", 0.5, 0.75, 0.1655], ["Ge", 0.75, 0.5, 0.1655], ["Ge", 0.125, 0.125, 0.1241], ["Ge", 0.375, 0.375, 0.1241], ["Ge", 0.125, 0.625, 0.1241], ["Ge", 0.375, 0.875, 0.1241], ["Ge", 0.625, 0.125, 0.1241], ["Ge", 0.875, 0.375, 0.1241], ["Ge", 0.625, 0.625, 0.1241], ["Ge", 0.875, 0.875, 0.1241], ["Ge", 0.0003, 0.0037, 0.0803], ["Ge", 0.2544, 0.2419, 0.084], ["Ge", 0.9946, 0.5048, 0.0843], ["Ge", 0.249, 0.7518, 0.0814], ["Ge", 0.5022, 0.9996, 0.0821], ["Ge", 0.7483, 0.2541, 0.0794], ["Ge", 0.5053, 0.497, 0.084], ["Ge", 0.7445, 0.7507, 0.0814], ["Ge", 0.1231, 0.3736, 0.0497], ["Ge", 0.377, 0.1183, 0.0394], ["Ge", 0.1279, 0.8799, 0.0374], ["Ge", 0.3845, 0.6229, 0.0446], ["Ge", 0.6169, 0.3793, 0.0368], ["Ge", 0.8773, 0.1323, 0.0368], ["Ge", 0.6226, 0.8783, 0.0381], ["Ge", 0.8687, 0.6231, 0.0404], ["Ge", 0.0323, 0.2505, 0.0005], ["Ge", 0.2695, 0.9887, 0.9921], ["Ge", 0.9757, 0.7675, 0.0014], ["Ge", 0.2584, 0.4858, 0.0108], ["Ge", 0.4732, 0.264, 0.9969], ["Ge", 0.7695, 0.9871, 0.9981], ["Ge", 0.4756, 0.7627, 0.9995], ["Ge", 0.7561, 0.4927, 0.9959], ["Ga", 0.9563, 0.0271, 0.5006], ["O", 0.1687, 0.0636, 0.8747], ["Ga", 0.308, 0.4705, 0.6335], ["O", 0.0265, 0.1541, 0.5175], ["Ga", 0.5572, 0.9567, 0.5572], ["O", 0.1353, 0.1411, 0.4319], ["O", 0.8867, 0.8472, 0.6157], ["Ga", 0.6602, 0.6588, 0.6846], ["Mg", 0.5503, 0.1134, 0.9081], ["O", 0.7935, 0.0162, 0.489], ["O", 0.0083, 0.9484, 0.458], ["O", 0.2983, 0.019, 0.9424], ["Ga", 0.044, 0.087, 0.6063], ["Ga", 0.7541, 0.9761, 0.9041], ["O", 0.5036, 0.2086, 0.9525], ["O", 0.4008, 0.6951, 0.7838], ["O", 0.7673, 0.2135, 0.6654], ["Ga", 0.4525, 0.1489, 0.6864], ["Ga", 0.9958, 0.0677, 0.7027], ["Ga", 0.5765, 0.5191, 0.4944], ["Ga", 0.6718, 0.6573, 0.8343], ["O", 0.1582, 0.1516, 0.988], ["O", 0.6554, 0.8058, 0.6533], ["Ga", 0.5741, 0.3935, 0.6447], ["Ga", 0.1955, 0.2061, 0.6847], ["Ga", 0.1588, 0.4312, 0.487], ["O", 0.7629, 0.2609, 0.5089], ["O", 0.4394, 0.8906, 0.5247], ["Ga", 0.4558, 0.1515, 0.8174], ["O", 0.264, 0.7689, 0.5467], ["O", 0.4153, 0.1466, 0.8687], ["Ga", 0.2262, 0.2633, 0.9551], ["Ga", 0.0083, 0.0789, 0.8614], ["O", 0.0291, 0.6733, 0.5697], ["Ga", 0.2587, 0.1927, 0.8631], ["O", 0.4874, 0.3092, 0.6828], ["Mg", 0.5479, 0.4105, 0.8548], ["O", 0.8895, 0.8904, 0.9878], ["Ga", 0.174, 0.6323, 0.5568], ["Ga", 0.7562, 0.111, 0.7045], ["O", 0.2306, 0.548, 0.5146], ["Ga", 0.5242, 0.8901, 0.8492], ["O", 0.859, 0.9772, 0.6881], ["O", 0.225, 0.669, 0.8263], ["O", 0.1303, 0.6091, 0.434], ["O", 0.5854, 0.9417, 0.8941], ["O", 0.1439, 0.8334, 0.9093], ["O", 0.4484, 0.9259, 0.5988], ["Ga", 0.5421, 0.9983, 0.7519], ["O", 0.5673, 0.7018, 0.8807], ["Ga", 0.1789, 0.1692, 0.5304], ["O", 0.8374, 0.3884, 0.9695], ["Ga", 0.9477, 0.1896, 0.7833], ["Ga", 0.8336, 0.6417, 0.7509], ["Ga", 0.91, 0.594, 0.8501], ["O", 0.3056, 0.6879, 0.9103], ["Ga", 0.7946, 0.2387, 0.8631], ["Ga", 0.3297, 0.547, 0.7978], ["O", 0.6013, 0.5258, 0.8154], ["O", 0.6672, 0.0196, 0.6024], ["Ga", 0.7437, 0.1675, 0.6169], ["O", 0.2762, 0.038, 0.526], ["Mg", 0.0448, 0.3788, 0.8659], ["O", 0.811, 0.2395, 0.8083], ["Ga", 0.6801, 0.2504, 0.7777], ["O", 0.1628, 0.5102, 0.8919], ["O", 0.4574, 0.4777, 0.9075], ["Ga", 0.3102, 0.4432, 0.8864], ["O", 0.6059, 0.6204, 0.4322], ["O", 0.797, 0.8163, 0.9176], ["Ga", 0.2959, 0.9198, 0.5644], ["Ga", 0.3723, 0.4088, 0.7126], ["O", 0.1585, 0.1775, 0.5842], ["O", 0.3353, 0.8292, 0.9865], ["O", 0.4959, 0.9591, 0.4552], ["Ga", 0.3774, 0.7467, 0.5059], ["O", 0.6439, 0.292, 0.6034], ["O", 0.7188, 0.565, 0.9497], ["O", 0.2676, 0.5556, 0.5916], ["O", 0.4329, 0.4664, 0.7577], ["O", 0.6073, 0.795, 0.8133], ["O", 0.9821, 0.4778, 0.8235], ["O", 0.1849, 0.5696, 0.9759], ["O", 0.7666, 0.6093, 0.8757], ["Ga", 0.0141, 0.8241, 0.5795], ["Ga", 0.5613, 0.9349, 0.6394], ["O", 0.4093, 0.1825, 0.5781], ["Ga", 0.7937, 0.4479, 0.9168], ["Mg", 0.3837, 0.5096, 0.5521], ["O", 0.8115, 0.7135, 0.6999], ["O", 0.2307, 0.3285, 0.6427], ["Ga", 0.5137, 0.2977, 0.5708], ["O", 0.658, 0.1131, 0.7472], ["Ga", 0.3848, 0.3237, 0.4831], ["Mg", 0.0569, 0.5081, 0.9407], ["O", 0.919, 0.8988, 0.5382], ["O", 0.5589, 0.2717, 0.8126], ["O", 0.2439, 0.9006, 0.7735], ["Ga", 0.2942, 0.2097, 0.6121], ["O", 0.4534, 0.4206, 0.6053], ["O", 0.7764, 0.7585, 0.4646], ["Ga", 0.8178, 0.3877, 0.4829], ["O", 0.0765, 0.3384, 0.9589], ["O", 0.8164, 0.6641, 0.8032], ["Mg", 0.2098, 0.7327, 0.955], ["O", 0.1461, 0.0867, 0.7231], ["O", 0.2395, 0.3137, 0.5168], ["O", 0.6928, 0.8655, 0.5488], ["O", 0.3541, 0.5283, 0.6789], ["O", 0.0136, 0.713, 0.954], ["Ga", 0.2643, 0.0469, 0.7583], ["O", 0.5102, 0.0036, 0.8053], ["O", 0.5355, 0.7089, 0.9554], ["O", 0.0106, 0.0683, 0.8089], ["O", 0.7188, 0.0374, 0.954], ["O", 0.7319, 0.5117, 0.4988], ["Ga", 0.6845, 0.1366, 0.4909], ["O", 0.7056, 0.3632, 0.8824], ["O", 0.3341, 0.3572, 0.9861], ["O", 0.4756, 0.6237, 0.5187], ["O", 0.259, 0.3682, 0.4458], ["O", 0.94, 0.4815, 0.8998], ["O", 0.561, 0.8571, 0.7303], ["O", 0.1241, 0.9406, 0.5903], ["Ga", 0.8055, 0.9458, 0.5812], ["Ga", 0.0362, 0.4716, 0.7736], ["Ga", 0.2081, 0.3047, 0.7824], ["O", 0.4022, 0.1763, 0.4665], ["O", 0.5762, 0.0511, 0.6748], ["O", 0.6388, 0.6278, 0.7401], ["O", 0.4848, 0.3838, 0.5254], ["Ga", 0.7786, 0.8591, 0.5034], ["Ga", 0.1709, 0.672, 0.8763], ["O", 0.4099, 0.0756, 0.7325], ["Ga", 0.5434, 0.7443, 0.7659], ["O", 0.0078, 0.709, 0.8693], ["O", 0.9529, 0.2285, 0.8752], ["Ga", 0.8177, 0.8378, 0.6655], ["O", 0.8941, 0.147, 0.7339], ["O", 0.3017, 0.1655, 0.7951], ["O", 0.1735, 0.3017, 0.8366], ["O", 0.0575, 0.1357, 0.6577], ["O", 0.0019, 0.4432, 0.4689], ["O", 0.6889, 0.3735, 0.745], ["Ga", 0.968, 0.8183, 0.9081], ["O", 0.3565, 0.8794, 0.8554], ["O", 0.6413, 0.5299, 0.6568], ["O", 0.9589, 0.5575, 0.7387], ["O", 0.925, 0.9711, 0.8913], ["O", 0.2653, 0.2922, 0.7248], ["Ga", 0.6899, 0.6994, 0.918], ["O", 0.0484, 0.306, 0.7665], ["O", 0.3081, 0.7712, 0.4594], ["O", 0.5634, 0.0898, 0.524], ["O", 0.2685, 0.2941, 0.9066], ["Ga", 0.4542, 0.6373, 0.9125], ["Ga", 0.257, 0.9422, 0.8959], ["Ga", 0.4192, 0.0412, 0.495], ["O", 0.2029, 0.4715, 0.7742], ["O", 0.3166, 0.1208, 0.6576], ["Ga", 0.5915, 0.4803, 0.7646], ["O", 0.8819, 0.0924, 0.5937], ["O", 0.8208, 0.3517, 0.4312], ["O", 0.7087, 0.1159, 0.8792], ["Ga", 0.2976, 0.8034, 0.8092], ["O", 0.3752, 0.447, 0.8375], ["O", 0.6456, 0.1483, 0.4356], ["O", 0.4885, 0.4388, 0.4552]]}, "definitions": "The barrier for holes is the channel's valence edge less the insulator's, and that for electrons is the insulator's conduction edge less the channel's. By our own rule, the glass's valence edge passes over one filled level for every 20 anions, which in oxides usually puts it 0.2 to 0.7 eV under the highest, and with nitrogen can put it further. Its conduction edge passes over up to as many empty levels that are spread over fewer than ten atoms.", "run_times": ["r²SCAN and HSE06 on the channel's crystal in our DFT code (8 atoms): 44 s on 16 vCPUs (Intel Xeon).", "melt, quench and vibrations of the glass with PET-MAD, 6 runs (125 atoms): 1,055 to 1,255 s each on 4 vCPUs (Intel Xeon).", "r²SCAN relaxation of the glass in our DFT code, 6 runs (125 atoms): 165 to 654 s each on 16 vCPUs (AMD EPYC, Intel Xeon).", "levels of the glass in our DFT code, once with HSE06 and twice with dielectric-dependent PBE0, 6 runs (125 atoms): 412 to 789 s each on 16 vCPUs (AMD EPYC, Intel Xeon).", "melt and quench of the insulator on the channel with PET-MAD, 10 runs (256 atoms): 844 to 1,543 s each on 16 vCPUs (AMD EPYC, Intel Xeon).", "r²SCAN relaxation of the stack in our DFT code, 10 runs (256 atoms): 254 to 946 s each on 16 vCPUs (AMD EPYC, Intel Xeon)."]}